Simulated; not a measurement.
{"formula": "ZnTe", "space_group": "F-43m", "property": "the optical frequencies, with the atoms that move in each", "method": {"name": "lattice dynamics at Γ, starting from the crystal as relaxed in r²SCAN+D3", "program": "our DFT code", "run_in": "r²SCAN+D3", "as_run": ["Our DFT code calculated the vibrations at Γ by perturbation theory in r²SCAN+D3, for the relaxed crystal."], "in_general": "The harmonic frequencies at the zone centre of the primitive cell are calculated in the ground state's own method and magnetic order, for a metal or an insulator. They leave out the longitudinal shift, anharmonicity and the rest of the zone, so they can't show that a crystal is stable. Against 15 or more crystals' measurements, r²SCAN's and HSE06's highest frequency was typically 2 or 3% off, more if soft. Our DFT code gives the force constants, or VASP the forces on displaced atoms, from which our own scripts take them. The scripts impose the crystal's symmetry and the acoustic sum rule, and find the modes."}, "notes": ["Our DFT code calculated the vibrations at Γ by perturbation theory in r²SCAN+D3, for the relaxed crystal."], "values": {"lowest_optical_vibration_at_Γ_in_cm⁻¹": 182, "highest_vibration_at_Γ_without_the_longitudinal_shift_in_cm⁻¹": 182}, "structure": {"cell": {"a": 6.078}, "sites": [["Zn", "4a", 0, 0, 0], ["Te", "4c", 0.25, 0.25, 0.25]], "relaxed_in": "r²SCAN+D3", "starting_structure": "a measured one from the Crystallography Open Database"}, "notes_on_the_results": {"notes": ["Optical vibrations at Γ in cm⁻¹: 182 (×3). Its kinetic energy is 66% Zn and 34% Te. In a polar crystal these are the transverse frequencies.", "Each element's frequency in cm⁻¹, if one of its atoms moved in every primitive cell, all in step, with the other atoms held, as a root mean square over sites and directions: Zn 148 and Te 106. The root mean square of all the frequencies at Γ, with the three acoustic ones as zero, is 128 cm⁻¹."]}, "run_times": {"this_calculation": ["Our DFT code, r²SCAN+D3 DFPT Γ-point phonons with their ground state (2 atoms, 7×7×7 k-mesh): 10 s on 4 vCPUs (Intel Xeon)."]}}